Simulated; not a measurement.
{"material": "amorphous Ge₀.₉Si₀.₁O₂ on Ge", "family": "amorphous insulators on silicon, germanium and other cubic channels", "design": {"channel": "Ge", "host": "Ge", "guest": "Si", "share": 0.1, "nitrogen": 0}, "what": "one periodic stack of amorphous Ge₀.₉Si₀.₁O₂ and Ge(001), with two interfaces", "formula": "Ge130O110Si5", "method": "A stack is periodic, with two abrupt interfaces on Ge(001), and has no native oxide, interlayer, hydrogen or fixed charge. The insulator has just enough extra anions to take the electrons of the faces' cut bonds. The insulator was melted and quenched between the faces by the learned potential PET-MAD, with every mass set to 25 u, under restraints that keep the channel whole, its back bonds free of anions, the anions apart and the film unpolarised. Then r²SCAN relaxed it for up to about eight steps at one k-point, with the channel's inner planes held, and lined up the two sides by the potentials at their atoms. The insulator's edges are medians over 6 cells of the glass alone, which PET-MAD quenched and r²SCAN relaxed. They are from PBE0 with 1/ε∞ of exact exchange, in one snapshot of PET-MAD's zero-point and 300 K vibrations. The channel's edges are HSE06's at r²SCAN's lattice, with the valence edge raised as spin–orbit coupling raises r²SCAN's. The code is our DFT code, but for the channel's lattice and spin–orbit shift and the glass's ε∞, which are VASP's.", "check_against_measurements": {"summary": "This method failed its check, against internal photoemission from one group on 12 channels and photoemission from seven groups on silicon. Between channels, a change in the insulator's conduction edge over the channel's valence edge was 0.68 eV off (root mean square), where 0.5 was allowed and predicting no change gives 0.70. A change of insulator was 0.69 eV off for electrons, against 0.64, and 0.87 for holes, against 0.92. Without silica, both were about twice as far off as predicting no change. Against internal photoemission, the conduction edges of insulators other than silica lay 0.5 eV too low on silicon, on average, and 0.5 eV too high on germanium. Barriers for holes were 0.7 eV too high on average, and Al₂O₃'s and HfO₂'s on silicon 0.9 to 2.3 eV too high. Nine of the alloy channels weren't compared, SiGe among them. The channel's gap, which the barrier for electrons subtracts, is unchecked, as are the density, the permittivity and the bonds.", "properties": {}}, "caveats": ["The potential feels no long-range field, and it sets where the ions near the interface end up, and so the interface's dipole. Melting eight pairs again in r²SCAN moved their mean barriers by up to 0.7 eV, and the standard errors leave that out.", "A stack has a gap if r²SCAN gives it over 0.3 eV at its one k-point. The others are averaged in, and the mean is unsound if they are the majority.", "By our own rule, a cell is partly crystallised if its cations' strongest Bragg peak is over half a perfect crystal's. Glassy ones have 0.15 to 0.4 of it, and some lie between.", "The hybrid's gaps of these glasses can miss those of real films by about 2 eV either way. Silica's is 9.9 eV against a measured 8.9 (Afanas'ev and Stesmans, 2000)."], "this_stack": {"electron_barrier_ev": 1.67, "hole_barrier_ev": 4.974, "r2scan_gap_at_one_k_point_ev": 0.52}, "mean_of_all_stacks": {"electron_barrier_ev": 1.56, "hole_barrier_ev": 5.084, "percent_with_a_gap": 50.0}, "partly_crystallised": false, "strongest_bragg_peak_of_the_cations": 0.25, "mean_atom_of_the_channel_faces": {"bonds_to_insulator_anions": 2.25, "bonds_to_insulator_cations": 0.0, "bonds_along_the_face": 0.0, "share_with_under_four_bonds": 0.0}, "largest_force_left_ev_angstrom": 0.607, "quench_ps": 13.8, "structure_from_learned_potential": {"lattice_angstrom": [[11.361, 0.0, 0.0], [0.0, 11.361, 0.0], [0.0, 0.0, 35.501]], "sites_fractional": [["Ge", 0.017, 0.0301, 0.4174], ["Ge", 0.2375, 0.2504, 0.406], ["Ge", 0.0104, 0.5077, 0.4055], ["Ge", 0.2194, 0.7257, 0.4009], ["Ge", 0.5519, 0.0194, 0.4053], ["Ge", 0.751, 0.2432, 0.4024], ["Ge", 0.529, 0.5195, 0.396], ["Ge", 0.7308, 0.7271, 0.4022], ["Ge", 0.1296, 0.3833, 0.3617], ["Ge", 0.3821, 0.1264, 0.3684], ["Ge", 0.1128, 0.8854, 0.3671], ["Ge", 0.3751, 0.6294, 0.361], ["Ge", 0.6405, 0.3766, 0.3593], ["Ge", 0.8923, 0.1284, 0.3642], ["Ge", 0.6357, 0.8748, 0.3601], ["Ge", 0.8812, 0.6258, 0.3633], ["Ge", 0.0051, 0.2551, 0.3216], ["Ge", 0.2513, 0.0023, 0.3254], ["Ge", 0.0007, 0.7559, 0.3229], ["Ge", 0.2548, 0.5024, 0.3207], ["Ge", 0.502, 0.2504, 0.3231], ["Ge", 0.7607, 0.0058, 0.3219], ["Ge", 0.501, 0.755, 0.3212], ["Ge", 0.7582, 0.5052, 0.3205], ["Ge", 0.125, 0.125, 0.28], ["Ge", 0.375, 0.375, 0.28], ["Ge", 0.125, 0.625, 0.28], ["Ge", 0.375, 0.875, 0.28], ["Ge", 0.625, 0.125, 0.28], ["Ge", 0.875, 0.375, 0.28], ["Ge", 0.625, 0.625, 0.28], ["Ge", 0.875, 0.875, 0.28], ["Ge", 0.0, 0.0, 0.24], ["Ge", 0.25, 0.25, 0.24], ["Ge", 0.0, 0.5, 0.24], ["Ge", 0.25, 0.75, 0.24], ["Ge", 0.5, 0.0, 0.24], ["Ge", 0.75, 0.25, 0.24], ["Ge", 0.5, 0.5, 0.24], ["Ge", 0.75, 0.75, 0.24], ["Ge", 0.125, 0.375, 0.2], ["Ge", 0.375, 0.125, 0.2], ["Ge", 0.125, 0.875, 0.2], ["Ge", 0.375, 0.625, 0.2], ["Ge", 0.625, 0.375, 0.2], ["Ge", 0.875, 0.125, 0.2], ["Ge", 0.625, 0.875, 0.2], ["Ge", 0.875, 0.625, 0.2], ["Ge", 0.0, 0.25, 0.16], ["Ge", 0.25, 0.0, 0.16], ["Ge", 0.0, 0.75, 0.16], ["Ge", 0.25, 0.5, 0.16], ["Ge", 0.5, 0.25, 0.16], ["Ge", 0.75, 0.0, 0.16], ["Ge", 0.5, 0.75, 0.16], ["Ge", 0.75, 0.5, 0.16], ["Ge", 0.125, 0.125, 0.12], ["Ge", 0.375, 0.375, 0.12], ["Ge", 0.125, 0.625, 0.12], ["Ge", 0.375, 0.875, 0.12], ["Ge", 0.625, 0.125, 0.12], ["Ge", 0.875, 0.375, 0.12], ["Ge", 0.625, 0.625, 0.12], ["Ge", 0.875, 0.875, 0.12], ["Ge", 0.999, 0.9979, 0.0769], ["Ge", 0.2462, 0.2518, 0.0812], ["Ge", 0.9896, 0.5044, 0.0815], ["Ge", 0.2499, 0.7509, 0.0781], ["Ge", 0.5016, 0.9983, 0.0804], ["Ge", 0.755, 0.2459, 0.0797], ["Ge", 0.5012, 0.4988, 0.0798], ["Ge", 0.7421, 0.7617, 0.0805], ["Ge", 0.1112, 0.3734, 0.0451], ["Ge", 0.3659, 0.1193, 0.0436], ["Ge", 0.123, 0.87, 0.0351], ["Ge", 0.3758, 0.6195, 0.0392], ["Ge", 0.6239, 0.3686, 0.0424], ["Ge", 0.8654, 0.116, 0.036], ["Ge", 0.6022, 0.8595, 0.0374], ["Ge", 0.8597, 0.6296, 0.0432], ["Ge", 0.0224, 0.2285, 0.0028], ["Ge", 0.2841, 0.9722, 0.0002], ["Ge", 0.0031, 0.7166, 0.0006], ["Ge", 0.2151, 0.5141, 0.007], ["Ge", 0.4985, 0.2379, 0.0062], ["Ge", 0.6987, 0.0174, 0.999], ["Ge", 0.4533, 0.732, 0.9844], ["Ge", 0.7402, 0.4981, 0.003], ["Si", 0.6718, 0.1734, 0.7724], ["O", 0.6579, 0.034, 0.7631], ["O", 0.9396, 0.7431, 0.592], ["Ge", 0.0398, 0.5538, 0.5041], ["O", 0.7758, 0.2566, 0.4514], ["O", 0.447, 0.2491, 0.8436], ["O", 0.3198, 0.4563, 0.5729], ["Ge", 0.2653, 0.6955, 0.4845], ["O", 0.9881, 0.3148, 0.7264], ["O", 0.0894, 0.0698, 0.9072], ["O", 0.7561, 0.9533, 0.589], ["Si", 0.3727, 0.427, 0.4655], ["O", 0.4464, 0.3115, 0.966], ["O", 0.4403, 0.8588, 0.6007], ["O", 0.5313, 0.6217, 0.8941], ["Ge", 0.7253, 0.12, 0.9198], ["O", 0.1756, 0.0746, 0.7185], ["O", 0.0097, 0.2715, 0.9543], ["Ge", 0.4206, 0.8951, 0.7805], ["O", 0.9061, 0.2819, 0.5839], ["Ge", 0.1573, 0.7291, 0.8615], ["Ge", 0.0649, 0.0369, 0.7504], ["O", 0.3583, 0.6702, 0.9489], ["Ge", 0.6897, 0.9002, 0.7844], ["Ge", 0.2808, 0.1658, 0.5534], ["O", 0.3769, 0.4443, 0.9087], ["O", 0.8682, 0.435, 0.982], ["O", 0.6596, 0.3932, 0.8678], ["O", 0.1398, 0.759, 0.7321], ["O", 0.245, 0.7643, 0.598], ["O", 0.1233, 0.6172, 0.4204], ["O", 0.8945, 0.411, 0.8994], ["O", 0.2867, 0.0105, 0.9519], ["Ge", 0.9095, 0.726, 0.9103], ["O", 0.301, 0.9736, 0.657], ["O", 0.9442, 0.9892, 0.7235], ["O", 0.9802, 0.1365, 0.5316], ["O", 0.2289, 0.1171, 0.8452], ["Ge", 0.5962, 0.5845, 0.5858], ["O", 0.1135, 0.6157, 0.9873], ["O", 0.3812, 0.3862, 0.7221], ["Ge", 0.315, 0.8354, 0.6367], ["Ge", 0.6856, 0.9741, 0.6325], ["O", 0.9973, 0.9804, 0.8414], ["O", 0.0491, 0.0029, 0.4666], ["O", 0.736, 0.999, 0.9505], ["O", 0.1866, 0.3054, 0.6784], ["Ge", 0.5971, 0.2506, 0.8548], ["Ge", 0.1754, 0.4057, 0.5681], ["O", 0.4218, 0.2315, 0.5618], ["O", 0.407, 0.8737, 0.9974], ["O", 0.199, 0.8742, 0.8718], ["Ge", 0.3573, 0.1465, 0.8191], ["O", 0.7932, 0.2158, 0.7533], ["Ge", 0.1874, 0.1236, 0.9405], ["O", 0.6159, 0.1594, 0.4034], ["O", 0.7736, 0.937, 0.508], ["O", 0.8572, 0.5512, 0.8365], ["Ge", 0.4176, 0.2503, 0.7386], ["O", 0.775, 0.0382, 0.6666], ["O", 0.1242, 0.682, 0.5035], ["Ge", 0.9395, 0.4072, 0.6093], ["Si", 0.3341, 0.3551, 0.9415], ["O", 0.1059, 0.7108, 0.8153], ["O", 0.7736, 0.7796, 0.4472], ["O", 0.8343, 0.5157, 0.6011], ["Ge", 0.9076, 0.3376, 0.4623], ["O", 0.284, 0.779, 0.4441], ["Si", 0.8782, 0.2331, 0.5416], ["Ge", 0.8794, 0.3419, 0.9426], ["Ge", 0.7541, 0.9294, 0.4586], ["O", 0.5603, 0.2461, 0.7574], ["O", 0.7618, 0.246, 0.9463], ["O", 0.9091, 0.3812, 0.4125], ["O", 0.9127, 0.5959, 0.5276], ["O", 0.2433, 0.4259, 0.968], ["O", 0.623, 0.6247, 0.4176], ["O", 0.7837, 0.8026, 0.7619], ["O", 0.7462, 0.9302, 0.8292], ["O", 0.7027, 0.5469, 0.7777], ["O", 0.6112, 0.5996, 0.6349], ["Ge", 0.1325, 0.0116, 0.8631], ["O", 0.462, 0.6399, 0.5696], ["Ge", 0.1729, 0.7924, 0.7784], ["O", 0.6474, 0.5226, 0.9628], ["O", 0.7746, 0.6209, 0.904], ["O", 0.038, 0.2513, 0.4641], ["O", 0.7523, 0.1632, 0.5445], ["O", 0.3188, 0.7357, 0.6738], ["O", 0.478, 0.4453, 0.436], ["Ge", 0.7862, 0.4788, 0.8724], ["O", 0.5918, 0.1269, 0.9888], ["O", 0.1578, 0.1202, 0.4153], ["O", 0.7047, 0.6709, 0.5641], ["Ge", 0.0362, 0.2897, 0.6805], ["O", 0.5557, 0.8244, 0.786], ["O", 0.6834, 0.197, 0.8181], ["O", 0.3775, 0.9248, 0.7342], ["O", 0.8305, 0.0968, 0.8847], ["O", 0.1377, 0.1297, 0.9888], ["O", 0.9022, 0.5965, 0.7522], ["O", 0.0007, 0.1498, 0.6633], ["O", 0.129, 0.9404, 0.7828], ["O", 0.5977, 0.1608, 0.8954], ["O", 0.3209, 0.2071, 0.7757], ["Ge", 0.3805, 0.5977, 0.9056], ["O", 0.3187, 0.7885, 0.7949], ["O", 0.4098, 0.1463, 0.7019], ["O", 0.8403, 0.7103, 0.6655], ["Ge", 0.962, 0.7629, 0.6401], ["Ge", 0.4717, 0.0145, 0.5858], ["Ge", 0.9269, 0.023, 0.6751], ["Ge", 0.6341, 0.637, 0.9301], ["O", 0.0829, 0.6867, 0.6569], ["O", 0.0412, 0.6778, 0.8915], ["Ge", 0.7129, 0.0154, 0.5451], ["O", 0.9831, 0.4934, 0.4622], ["O", 0.5725, 0.4362, 0.5727], ["O", 0.0088, 0.1523, 0.7783], ["O", 0.3391, 0.7812, 0.5196], ["O", 0.3214, 0.0365, 0.5777], ["Ge", 0.1858, 0.6746, 0.693], ["O", 0.8497, 0.8535, 0.8937], ["Ge", 0.8543, 0.6349, 0.5702], ["O", 0.4325, 0.0133, 0.8125], ["O", 0.8746, 0.3429, 0.5125], ["O", 0.1778, 0.2534, 0.5768], ["O", 0.9393, 0.3853, 0.6574], ["Ge", 0.2963, 0.4246, 0.6791], ["O", 0.5914, 0.7549, 0.9588], ["O", 0.5567, 0.0019, 0.5453], ["O", 0.9133, 0.737, 0.9593], ["O", 0.2633, 0.245, 0.9236], ["O", 0.6038, 0.9669, 0.4502], ["Ge", 0.3659, 0.7551, 0.5664], ["O", 0.2082, 0.5326, 0.7066], ["O", 0.911, 0.364, 0.794], ["Ge", 0.8573, 0.9669, 0.8601], ["O", 0.08, 0.4687, 0.6004], ["Ge", 0.0754, 0.1311, 0.4925], ["O", 0.9898, 0.9117, 0.6479], ["Ge", 0.4417, 0.3836, 0.5523], ["Ge", 0.85, 0.5036, 0.7886], ["Si", 0.9262, 0.2591, 0.7623], ["O", 0.3158, 0.5525, 0.4781], ["Ge", 0.7557, 0.6584, 0.7458], ["O", 0.5567, 0.0598, 0.6243], ["Ge", 0.6867, 0.7033, 0.6621], ["O", 0.2782, 0.6399, 0.8721], ["O", 0.6569, 0.6587, 0.7084], ["O", 0.2226, 0.1305, 0.5096], ["O", 0.6303, 0.8434, 0.6525], ["Ge", 0.3142, 0.028, 0.7035], ["O", 0.28, 0.3316, 0.448], ["O", 0.4343, 0.3776, 0.5037], ["O", 0.1211, 0.4367, 0.5233], ["O", 0.8505, 0.0045, 0.4286]]}, "structure_after_r2scan": {"lattice_angstrom": [[11.361, 0.0, 0.0], [0.0, 11.361, 0.0], [0.0, 0.0, 35.501]], "sites_fractional": [["Ge", 0.0143, 0.0268, 0.4131], ["Ge", 0.2381, 0.2486, 0.4026], ["Ge", 0.0052, 0.504, 0.402], ["Ge", 0.2174, 0.7257, 0.3991], ["Ge", 0.5524, 0.0191, 0.4016], ["Ge", 0.7512, 0.2473, 0.3981], ["Ge", 0.5251, 0.5209, 0.3927], ["Ge", 0.7261, 0.7271, 0.3997], ["Ge", 0.1302, 0.3829, 0.3603], ["Ge", 0.3822, 0.1252, 0.3662], ["Ge", 0.1137, 0.8844, 0.3649], ["Ge", 0.3726, 0.6314, 0.359], ["Ge", 0.6364, 0.3789, 0.3563], ["Ge", 0.8888, 0.1295, 0.3605], ["Ge", 0.6332, 0.8732, 0.3578], ["Ge", 0.8771, 0.626, 0.362], ["Ge", 0.0068, 0.2553, 0.3206], ["Ge", 0.2516, 0.0018, 0.3243], ["Ge", 0.9994, 0.7545, 0.3222], ["Ge", 0.2535, 0.5024, 0.3198], ["Ge", 0.5007, 0.2497, 0.322], ["Ge", 0.7592, 0.0049, 0.3209], ["Ge", 0.5003, 0.754, 0.3198], ["Ge", 0.7578, 0.5058, 0.3193], ["Ge", 0.125, 0.125, 0.28], ["Ge", 0.375, 0.375, 0.28], ["Ge", 0.125, 0.625, 0.28], ["Ge", 0.375, 0.875, 0.28], ["Ge", 0.625, 0.125, 0.28], ["Ge", 0.875, 0.375, 0.28], ["Ge", 0.625, 0.625, 0.28], ["Ge", 0.875, 0.875, 0.28], ["Ge", 0.0, 0.0, 0.24], ["Ge", 0.25, 0.25, 0.24], ["Ge", 0.0, 0.5, 0.24], ["Ge", 0.25, 0.75, 0.24], ["Ge", 0.5, 0.0, 0.24], ["Ge", 0.75, 0.25, 0.24], ["Ge", 0.5, 0.5, 0.24], ["Ge", 0.75, 0.75, 0.24], ["Ge", 0.125, 0.375, 0.2], ["Ge", 0.375, 0.125, 0.2], ["Ge", 0.125, 0.875, 0.2], ["Ge", 0.375, 0.625, 0.2], ["Ge", 0.625, 0.375, 0.2], ["Ge", 0.875, 0.125, 0.2], ["Ge", 0.625, 0.875, 0.2], ["Ge", 0.875, 0.625, 0.2], ["Ge", 0.0, 0.25, 0.16], ["Ge", 0.25, 0.0, 0.16], ["Ge", 0.0, 0.75, 0.16], ["Ge", 0.25, 0.5, 0.16], ["Ge", 0.5, 0.25, 0.16], ["Ge", 0.75, 0.0, 0.16], ["Ge", 0.5, 0.75, 0.16], ["Ge", 0.75, 0.5, 0.16], ["Ge", 0.125, 0.125, 0.12], ["Ge", 0.375, 0.375, 0.12], ["Ge", 0.125, 0.625, 0.12], ["Ge", 0.375, 0.875, 0.12], ["Ge", 0.625, 0.125, 0.12], ["Ge", 0.875, 0.375, 0.12], ["Ge", 0.625, 0.625, 0.12], ["Ge", 0.875, 0.875, 0.12], ["Ge", 0.9986, 0.9981, 0.0765], ["Ge", 0.2471, 0.2501, 0.0806], ["Ge", 0.9907, 0.5027, 0.0814], ["Ge", 0.2496, 0.7504, 0.0782], ["Ge", 0.5024, 0.9966, 0.0795], ["Ge", 0.7538, 0.2463, 0.0796], ["Ge", 0.4993, 0.4993, 0.0799], ["Ge", 0.7443, 0.7595, 0.0801], ["Ge", 0.1136, 0.3748, 0.0439], ["Ge", 0.3657, 0.1164, 0.0417], ["Ge", 0.124, 0.8697, 0.0342], ["Ge", 0.3742, 0.6199, 0.0384], ["Ge", 0.6197, 0.3664, 0.0418], ["Ge", 0.8635, 0.117, 0.0352], ["Ge", 0.606, 0.857, 0.0365], ["Ge", 0.861, 0.6266, 0.0419], ["Ge", 0.0197, 0.2307, 0.003], ["Ge", 0.2844, 0.9683, 0.9977], ["Ge", 0.0053, 0.7145, 0.9998], ["Ge", 0.2153, 0.5155, 0.0052], ["Ge", 0.4998, 0.2326, 0.0042], ["Ge", 0.699, 0.0153, 0.998], ["Ge", 0.4677, 0.7357, 0.987], ["Ge", 0.7404, 0.4921, 0.0028], ["Si", 0.6589, 0.1649, 0.7675], ["O", 0.6573, 0.0236, 0.7596], ["O", 0.9572, 0.7206, 0.5874], ["Ge", 0.0339, 0.5485, 0.4993], ["O", 0.7694, 0.2519, 0.4476], ["O", 0.4415, 0.2417, 0.84], ["O", 0.3119, 0.4641, 0.5648], ["Ge", 0.2615, 0.6885, 0.4819], ["O", 0.9829, 0.2973, 0.7221], ["O", 0.0816, 0.0736, 0.9059], ["O", 0.7457, 0.955, 0.5845], ["Si", 0.3696, 0.4225, 0.461], ["O", 0.4452, 0.3046, 0.9639], ["O", 0.4407, 0.8496, 0.5911], ["O", 0.534, 0.6124, 0.8933], ["Ge", 0.7191, 0.1139, 0.9186], ["O", 0.158, 0.053, 0.7155], ["O", 0.0052, 0.2623, 0.9531], ["Ge", 0.4104, 0.886, 0.7788], ["O", 0.9084, 0.2708, 0.5788], ["Ge", 0.1555, 0.7208, 0.8647], ["Ge", 0.0435, 0.0121, 0.7454], ["O", 0.3752, 0.6561, 0.952], ["Ge", 0.6817, 0.8932, 0.7838], ["Ge", 0.2778, 0.166, 0.5502], ["O", 0.3749, 0.4378, 0.9072], ["O", 0.8663, 0.4235, 0.9821], ["O", 0.6579, 0.3836, 0.8642], ["O", 0.1374, 0.7032, 0.7376], ["O", 0.2444, 0.7304, 0.5963], ["O", 0.1171, 0.6175, 0.4146], ["O", 0.8923, 0.404, 0.8987], ["O", 0.2731, 0.0079, 0.9495], ["Ge", 0.9071, 0.7187, 0.9105], ["O", 0.2771, 0.937, 0.6557], ["O", 0.93, 0.9615, 0.7156], ["O", 0.9732, 0.1272, 0.5249], ["O", 0.2208, 0.1032, 0.8406], ["Ge", 0.6013, 0.5752, 0.5836], ["O", 0.1125, 0.6137, 0.9838], ["O", 0.3602, 0.3663, 0.7153], ["Ge", 0.2576, 0.7917, 0.6414], ["Ge", 0.6747, 0.9671, 0.6283], ["O", 0.9927, 0.9772, 0.8402], ["O", 0.0658, 0.9995, 0.4605], ["O", 0.7368, 0.9942, 0.9491], ["O", 0.1799, 0.2741, 0.668], ["Ge", 0.5921, 0.2419, 0.8519], ["Ge", 0.1703, 0.4057, 0.5631], ["O", 0.4147, 0.2377, 0.556], ["O", 0.407, 0.8768, 0.9888], ["O", 0.1893, 0.8689, 0.8727], ["Ge", 0.35, 0.1396, 0.8163], ["O", 0.7766, 0.2132, 0.7467], ["Ge", 0.1775, 0.1256, 0.9407], ["O", 0.6238, 0.1527, 0.3933], ["O", 0.7651, 0.9351, 0.5054], ["O", 0.853, 0.5346, 0.8345], ["Ge", 0.3987, 0.2337, 0.7339], ["O", 0.7557, 0.0425, 0.6622], ["O", 0.1163, 0.677, 0.4975], ["Ge", 0.938, 0.3951, 0.605], ["Si", 0.3317, 0.3505, 0.9406], ["O", 0.1026, 0.6954, 0.8187], ["O", 0.7726, 0.7815, 0.4438], ["O", 0.8308, 0.4993, 0.5944], ["Ge", 0.9037, 0.3302, 0.4577], ["O", 0.2801, 0.7772, 0.4424], ["Si", 0.8758, 0.2269, 0.5365], ["Ge", 0.8757, 0.3347, 0.942], ["Ge", 0.7526, 0.9306, 0.4562], ["O", 0.544, 0.2279, 0.7509], ["O", 0.7529, 0.245, 0.9423], ["O", 0.8997, 0.3759, 0.4078], ["O", 0.9051, 0.5926, 0.5215], ["O", 0.2422, 0.4232, 0.9668], ["O", 0.6189, 0.6239, 0.4149], ["O", 0.7761, 0.7917, 0.7627], ["O", 0.7396, 0.9299, 0.8276], ["O", 0.697, 0.5315, 0.7749], ["O", 0.6203, 0.5861, 0.6325], ["Ge", 0.1254, 0.007, 0.8638], ["O", 0.4708, 0.6291, 0.5646], ["Ge", 0.1632, 0.7716, 0.7805], ["O", 0.6517, 0.5124, 0.9611], ["O", 0.7745, 0.6129, 0.9024], ["O", 0.032, 0.2403, 0.4572], ["O", 0.7472, 0.1639, 0.5385], ["O", 0.3153, 0.6982, 0.6764], ["O", 0.4697, 0.4336, 0.4291], ["Ge", 0.7827, 0.4702, 0.8722], ["O", 0.5913, 0.1224, 0.9849], ["O", 0.1432, 0.1252, 0.4024], ["O", 0.7088, 0.6662, 0.5626], ["Ge", 0.0318, 0.2746, 0.6763], ["O", 0.5472, 0.8175, 0.783], ["O", 0.672, 0.1939, 0.8127], ["O", 0.3577, 0.9017, 0.7325], ["O", 0.8244, 0.0904, 0.8831], ["O", 0.1346, 0.1314, 0.9892], ["O", 0.8986, 0.5849, 0.7522], ["O", 0.9865, 0.1376, 0.6587], ["O", 0.0982, 0.9104, 0.7773], ["O", 0.5939, 0.149, 0.8914], ["O", 0.3073, 0.1963, 0.7728], ["Ge", 0.3846, 0.5913, 0.9076], ["O", 0.3081, 0.7857, 0.7965], ["O", 0.3902, 0.1226, 0.6987], ["O", 0.8562, 0.6841, 0.6594], ["Ge", 0.9632, 0.7615, 0.6346], ["Ge", 0.4618, 0.9997, 0.5811], ["Ge", 0.9058, 0.0164, 0.6699], ["Ge", 0.6346, 0.63, 0.9299], ["O", 0.1059, 0.7357, 0.6569], ["O", 0.0383, 0.6656, 0.8927], ["Ge", 0.7018, 0.018, 0.5412], ["O", 0.9805, 0.4866, 0.4568], ["O", 0.573, 0.4287, 0.569], ["O", 0.9828, 0.1277, 0.7718], ["O", 0.3342, 0.762, 0.5186], ["O", 0.3137, 0.0376, 0.5748], ["Ge", 0.185, 0.6392, 0.6963], ["O", 0.8455, 0.8392, 0.8895], ["Ge", 0.8567, 0.6233, 0.5662], ["O", 0.4303, 0.0103, 0.8073], ["O", 0.8763, 0.3381, 0.5077], ["O", 0.1726, 0.2545, 0.5723], ["O", 0.9372, 0.3728, 0.6527], ["Ge", 0.2885, 0.395, 0.6686], ["O", 0.6021, 0.7514, 0.9575], ["O", 0.5462, 0.0147, 0.54], ["O", 0.9113, 0.7371, 0.9588], ["O", 0.2579, 0.2424, 0.9224], ["O", 0.6051, 0.9739, 0.4468], ["Ge", 0.3676, 0.7396, 0.5658], ["O", 0.1635, 0.494, 0.6907], ["O", 0.904, 0.3468, 0.7894], ["Ge", 0.8528, 0.9604, 0.8591], ["O", 0.0716, 0.469, 0.5944], ["Ge", 0.0752, 0.1266, 0.488], ["O", 0.9489, 0.9118, 0.6363], ["Ge", 0.4387, 0.3887, 0.5479], ["Ge", 0.8438, 0.487, 0.7872], ["Si", 0.9121, 0.2442, 0.757], ["O", 0.3059, 0.5474, 0.4691], ["Ge", 0.7537, 0.6482, 0.746], ["O", 0.5423, 0.0448, 0.6208], ["Ge", 0.6998, 0.6891, 0.6589], ["O", 0.282, 0.6407, 0.8746], ["O", 0.6691, 0.6519, 0.7054], ["O", 0.2208, 0.133, 0.5057], ["O", 0.6466, 0.827, 0.6466], ["Ge", 0.2964, 0.0034, 0.701], ["O", 0.2776, 0.3215, 0.446], ["O", 0.4398, 0.3885, 0.4991], ["O", 0.1159, 0.4319, 0.5178], ["O", 0.8538, 0.0056, 0.4277]]}, "definitions": "The barrier for holes is the channel's valence edge less the insulator's, and that for electrons is the insulator's conduction edge less the channel's. By our own rule, the glass's valence edge passes over one filled level for every 20 anions, which in oxides usually puts it 0.2 to 0.7 eV under the highest, and with nitrogen can put it further. Its conduction edge passes over up to as many empty levels that are spread over fewer than ten atoms.", "run_times": ["r²SCAN and HSE06 on the channel's crystal in our DFT code (8 atoms): 44 s on 16 vCPUs (Intel Xeon).", "melt, quench and vibrations of the glass with PET-MAD, 6 runs (114 atoms): 1,705 to 5,040 s each on 4 vCPUs (AMD EPYC, Intel Xeon).", "r²SCAN relaxation of the glass in our DFT code, 6 runs (114 atoms): 172 to 354 s each on 16 vCPUs (AMD EPYC, Intel Xeon).", "levels of the glass in our DFT code, once with HSE06 and twice with dielectric-dependent PBE0, 6 runs (114 atoms): 438 to 730 s each on 16 vCPUs (AMD EPYC, Intel Xeon).", "melt and quench of the insulator on the channel with PET-MAD, 10 runs (245 atoms): 631 to 1,643 s each on 16 vCPUs (AMD EPYC, Intel Xeon).", "r²SCAN relaxation of the stack in our DFT code, 10 runs (245 atoms): 333 to 1,395 s each on 16 vCPUs (AMD EPYC, Intel Xeon)."]}